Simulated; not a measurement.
{"formula": "Eu2BiS4", "space_group": "Pnma", "property": "surface energy and work function", "of": {"face": "(1 0 1)", "termination": "S, with Bi at 0.94 Å and Eu at 1.61 Å beneath it as cut"}, "method": {"name": "r²SCAN on a slab", "program": "dft", "known_error": "In our r²SCAN tests on four faces of Fe and Ni, work functions were 0.25 to 1.0 eV too low, and Fe's mean surface energy matched measurement; other magnets' are untested."}, "notes": ["The slab was started in the crystal's magnetic order, and no other was tried at the face.", "The surface stress is rough: in our test on one face of a metal, it went from 0.8 to 1.9 N/m with the mesh and the thickness.", "The moments are sizes, for each element's outermost atoms, however deep those lie. Each is within a sphere whose radius is about 0.4 of its atom's shortest bond, so a change in that bond at the face changes the value by that alone.", "The cut isn't flat, but goes round some atoms.", "The cut breaks 8.0 Bi–S (3.00 to 3.04 Å) and 8.0 Eu–S (2.93 to 3.03 Å) bonds per nm², for the two new faces together.", "The slab is bare and stoichiometric. A learned potential (PET-OMat) chose its cut and starting positions, from which r²SCAN relaxed it. A reconstruction may have been missed, and no other thickness was tried.", "The values leave out spin–orbit coupling.", "The remaining notes are on the crystal's structure and ground state.", "r²SCAN can make the volume of a compound of divalent Eu 5% too small.", "r²SCAN can choose the wrong magnetic order in a metal."], "caution": "The crystal's structure or ground state is in some doubt; see the notes after the results.", "structure": {"cell": {"a": 11.64, "b": 4.043, "c": 14.549}, "sites": [["Eu", "4c", 0.1105, 0.25, 0.0983], ["Eu", "4c", 0.2704, 0.25, 0.3474], ["Bi", "4c", 0.0628, 0.25, 0.6073], ["S", "4c", 0.0197, 0.25, 0.2911], ["S", "4c", 0.06, 0.25, 0.9064], ["S", "4c", 0.2588, 0.25, 0.6997], ["S", "4c", 0.3268, 0.25, 0.9829]], "relaxed_in": "r²SCAN", "starting_structure": "a calculated one from the Materials Project", "slab": {"atoms": 56, "thickness_A": 18.2, "surface_cell": {"a": 4.04, "b": 18.63, "gamma": 90.0}}}, "values": {"surface_energy_J_per_m2": 0.59, "work_function_eV": 4.69, "tensile_surface_stress_averaged_over_directions_N_per_m": 0.6, "outer_atoms_move_out_from_slab_middle_A": {"S": -0.11}, "moment_within_spheres_of_topmost_atoms_μB": {"Eu": 6.56}, "their_moment_within_spheres_in_the_crystal_μB": {"Eu": 6.57}}, "ground_state": {"method": "r²SCAN", "program": "dft", "energy_above_hull_meV_per_atom": 0, "magnetic_order": "ferromagnetic"}, "notes_on_the_results": {"notes": ["Another cut of this face gives 0.68 J/m².", "The remaining notes are on the crystal's structure and ground state.", "The ground state's Fermi level lies about 0.2 eV below a gap of about 1.2 eV, with 4 holes between them for every 28 atoms. r²SCAN puts europium's filled 4f states too high, which often closes a gap, and then makes its magnetic order unreliable. In that functional the crystal's electrons nearly fill whole bands, so the real one may well be a semiconductor."]}, "run_times": {"this_property": ["The learned potential PET-OMat, first guess at the structure, which DFT may not use (28 atoms): 10 s on 4 vCPUs (AMD EPYC).", "The learned potential PET-OMat, screening and relaxations of candidate slabs, 4 runs: from 47 s (at most 96 atoms, 1 face) to 6.3 min (at most 96 atoms, 12 faces) on 16 vCPUs, summing to 10 min.", "r²SCAN relaxation in a fixed cell, 5 runs (spin-polarised, cell with vacuum): from 81 s (28 atoms, 36 k-points, 5 steps) to 5.9 min (56 atoms, 18 k-points, 5 steps) on 16 vCPUs, summing to 14 min.", "r²SCAN single point, 8 runs (spin-polarised): from 76 s (28 atoms, 70 k-points, cell with vacuum) to 5.2 min (56 atoms, 42 k-points, cell with vacuum) on 16 vCPUs, summing to 21 min.", "Together these used 12 vCPU-hours.", "These runs were for 5 cuts of its faces together."]}}